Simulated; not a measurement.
{"material": "amorphous Sn₄₇In₃₂Al₂₁ oxide", "family": "amorphous oxide semiconductors", "design": {"base": "Sn", "second": "In", "second_percent": 32, "third": "Al", "third_percent": 21, "fourth": null, "fourth_percent": 0}, "nominal_atomic_percent": {"Al": 7.68, "In": 11.7, "O": 63.44, "Sn": 17.18}, "method": "One cell of this glass, which learned potentials quenched from the melt and DFT then relaxed. One cell's values scatter about the glass's. Springs kept the hot anions from pairing. So fast a quench leaves more disorder than a real glass has, and the composition may really crystallise or unmix. VASP then calculated the cells in r²SCAN+rVV10 at one k-point, without spin. A cell counts as relaxed if no force is over 0.15 eV/Å. A learned potential proposes how the ions follow a strain or a field, and directions in which it slides are pinned. That can leave one cell's modulus a fifth too high. The moduli are Voigt's averages, an upper bound. Neighbours are counted within 1.32 times the cation's usual distance to its three nearest anions, and their means are over the cations. The mean bond length averages each kind of bond's median. The formation energy is from the elements' crystals and molecules, whose runs had their own cutoff and k-meshes, with no correction. The electrons' responses are plain r²SCAN's. ε∞ is from our DFT code, by perturbation theory on a 3×3×3 mesh, with the cells as VASP had relaxed them. The ions' part of κ is VASP's, with Born charges from a finite field at one k-point. The spectrum is VASP's, of independent electrons on a 3×3×3 mesh, with the empty bands raised by HSE06's shift. Tauc's line is fitted where α is 30,000 to 200,000 per cm, and no gap is given where it ends well below the cells' lowest transitions. The index is at 633 nm, from our DFT code's ε∞, with that spectrum's dispersion.", "check_against_measurements": {"summary": "Against measurements on dense films and bulk glasses of oxides and oxynitrides, this method's mean error, and its root-mean-square error in a change, were: density 1% low and 5% (45 cases); Young's modulus 18% low and 21% (29 cases); index 1% high and 3% (34 cases); dielectric constant κ 3% low and 37% (76 cases); Tauc gap 13% low and 23% (31 cases, and 1 with no value). Over amorphous materials of all sorts, they were 1% high and 2% for 50 bond lengths, and 1% high and 13% for 53 coordination numbers. No formation energy or thermal conductivity was compared. Those cases had ε∞ from VASP's finite field at one k-point, so the index and κ with our DFT code's ε∞ haven't been compared with measurements.", "properties": {"density": {"bar": "met", "least_change_taken_as_resolved": "12%"}, "Young's modulus": {"bar": "missed, with an error in a change of 21% (23% among films), against a bar of 11% and 64% for predicting no change", "least_change_taken_as_resolved": "26%"}, "refractive index": {"bar": "missed, with an error in a change of 4.1% among films, against a bar of 3.5% and 19% for predicting no change", "least_change_taken_as_resolved": "7%"}, "dielectric constant κ": {"bar": "missed, with an error in a change of 37% (45% among films), against a bar of 15% and 90% for predicting no change", "least_change_taken_as_resolved": "57%"}, "mean bond length": {"bar": "missed, with an error in a change of 2.7% among films, against a bar of 2% and 22% for predicting no change", "least_change_taken_as_resolved": "4%"}, "mean coordination number": {"bar": "missed, with an error in a change of 13% (15% among films), against a bar of 10% and 69% for predicting no change", "least_change_taken_as_resolved": "17%"}}}, "atoms_in_the_cell": {"Al": 8, "In": 12, "O": 64, "Sn": 17}, "density_g_per_cm3": 5.968, "youngs_modulus_gpa": 121.185, "mean_coordination": 5.486, "mean_bond_length_angstrom": 2.046, "formation_energy_ev_per_atom": -2.036, "static_dielectric_constant": 12.769, "refractive_index": 2.03, "tauc_gap_ev": 2.592, "bulk_modulus_gpa": 105.805, "shear_modulus_gpa": 46.286, "electronic_dielectric_constant": 3.95, "hse06_gap_between_levels_at_gamma_ev": 2.516, "failures": [], "structure_from_the_learned_potential": {"cubic_cell_side_angstrom": 10.898, "positions_angstrom": {"Al": [[1.546, 10.846, 9.749], [6.631, 1.959, 0.627], [8.65, 0.468, 9.9], [8.479, 9.176, 0.808], [9.233, 0.707, 2.225], [1.129, 3.666, 7.21], [3.245, 6.898, 1.238], [0.562, 2.259, 4.592]], "In": [[9.442, 6.301, 0.484], [4.529, 4.145, 2.025], [5.127, 10.044, 6.257], [10.72, 8.688, 8.673], [10.262, 0.86, 7.487], [4.259, 4.953, 7.044], [8.085, 1.292, 5.126], [6.181, 7.099, 1.44], [7.308, 7.446, 5.721], [1.088, 5.576, 2.826], [10.178, 6.296, 5.602], [3.888, 2.294, 5.23]], "O": [[2.056, 1.592, 4.03], [5.146, 1.045, 0.314], [9.821, 2.382, 1.416], [7.328, 6.094, 0.075], [0.406, 2.298, 6.352], [3.463, 8.696, 7.258], [1.531, 7.352, 1.692], [7.429, 4.394, 8.548], [5.363, 8.624, 9.597], [6.614, 8.87, 7.082], [9.104, 10.087, 8.578], [0.961, 10.56, 8.146], [10.72, 6.615, 9.545], [3.256, 10.586, 10.176], [4.428, 0.203, 2.831], [1.169, 3.685, 8.997], [8.692, 8.121, 10.302], [1.088, 9.684, 4.988], [6.234, 3.635, 0.833], [7.768, 3.162, 3.931], [8.528, 7.073, 7.776], [3.11, 2.777, 1.602], [6.971, 9.01, 1.694], [7.344, 1.124, 1.993], [9.46, 10.782, 5.898], [10.619, 4.854, 7.099], [0.706, 9.446, 10.453], [5.031, 3.425, 9.004], [2.623, 5.944, 8.157], [1.109, 4.631, 0.614], [5.52, 0.624, 7.943], [2.747, 3.592, 6.493], [3.556, 0.317, 5.693], [9.891, 1.718, 3.861], [0.319, 3.939, 4.004], [6.204, 0.485, 4.915], [3.188, 5.704, 2.687], [7.16, 10.226, 10.083], [9.123, 7.972, 4.874], [5.309, 6.137, 8.531], [0.407, 7.698, 6.97], [3.338, 8.699, 4.472], [5.709, 3.337, 6.361], [8.373, 10.475, 3.512], [10.034, 1.568, 9.46], [10.706, 10.459, 2.71], [8.237, 5.489, 5.374], [8.238, 1.967, 7.091], [4.401, 7.93, 2.094], [5.662, 6.087, 5.693], [5.949, 8.624, 4.426], [9.782, 5.429, 2.343], [9.212, 10.758, 0.61], [9.586, 4.406, 10.257], [9.728, 8.155, 1.642], [2.71, 7.211, 10.402], [0.812, 6.899, 4.425], [4.611, 5.749, 0.482], [7.417, 1.821, 9.933], [6.001, 5.844, 3.141], [3.231, 6.335, 5.541], [1.445, 1.352, 10.845], [4.893, 3.564, 3.978], [2.252, 10.239, 1.961]], "Sn": [[2.692, 10.549, 3.959], [7.518, 8.637, 8.801], [2.018, 7.944, 5.832], [0.629, 9.089, 1.477], [9.209, 5.276, 8.474], [3.25, 0.93, 1.103], [10.033, 9.629, 4.439], [0.098, 2.899, 10.663], [6.333, 10.366, 3.125], [4.476, 7.038, 4.053], [1.543, 5.574, 9.788], [6.589, 2.492, 8.081], [6.539, 4.503, 4.759], [3.894, 7.511, 8.787], [5.208, 10.655, 9.703], [9.458, 3.603, 2.989], [5.987, 4.863, 10.047]]}}, "structure_relaxed_by_dft": {"cubic_cell_side_angstrom": 10.885, "positions_angstrom": {"Al": [[1.559, 10.83, 9.731], [6.624, 1.965, 0.634], [8.642, 0.471, 9.89], [8.461, 9.175, 0.822], [9.227, 0.714, 2.225], [1.134, 3.644, 7.207], [3.23, 6.912, 1.231], [0.561, 2.257, 4.588]], "In": [[9.43, 6.3, 0.483], [4.514, 4.154, 2.017], [5.124, 10.033, 6.251], [10.72, 8.669, 8.662], [10.249, 0.838, 7.475], [4.255, 4.946, 7.031], [8.075, 1.304, 5.127], [6.167, 7.106, 1.411], [7.3, 7.432, 5.727], [1.088, 5.565, 2.815], [10.171, 6.268, 5.59], [3.907, 2.278, 5.223]], "O": [[2.053, 1.594, 4.013], [5.149, 1.028, 0.333], [9.827, 2.384, 1.419], [7.318, 6.081, 0.061], [0.409, 2.28, 6.345], [3.462, 8.678, 7.248], [1.517, 7.35, 1.69], [7.415, 4.379, 8.534], [5.36, 8.602, 9.612], [6.612, 8.866, 7.08], [9.098, 10.064, 8.571], [0.975, 10.539, 8.127], [10.717, 6.609, 9.54], [3.263, 10.566, 10.163], [4.419, 0.215, 2.84], [1.176, 3.674, 8.995], [8.68, 8.112, 10.309], [1.076, 9.663, 4.98], [6.217, 3.639, 0.827], [7.749, 3.167, 3.918], [8.51, 7.051, 7.778], [3.103, 2.787, 1.568], [6.933, 9.023, 1.672], [7.346, 1.142, 2.0], [9.431, 10.755, 5.886], [10.606, 4.824, 7.093], [0.707, 9.438, 10.439], [5.008, 3.422, 8.987], [2.629, 5.932, 8.154], [1.104, 4.631, 0.629], [5.515, 0.622, 7.941], [2.749, 3.578, 6.48], [3.542, 0.311, 5.698], [9.87, 1.722, 3.861], [0.314, 3.94, 4.003], [6.19, 0.506, 4.914], [3.187, 5.714, 2.68], [7.157, 10.213, 10.068], [9.108, 7.944, 4.872], [5.317, 6.138, 8.513], [0.407, 7.667, 6.963], [3.333, 8.691, 4.461], [5.708, 3.323, 6.344], [8.362, 10.444, 3.486], [10.026, 1.558, 9.448], [10.704, 10.466, 2.715], [8.23, 5.462, 5.38], [8.238, 1.964, 7.093], [4.393, 7.936, 2.085], [5.657, 6.083, 5.684], [5.945, 8.629, 4.425], [9.758, 5.43, 2.34], [9.203, 10.75, 0.614], [9.578, 4.393, 10.249], [9.709, 8.157, 1.656], [2.694, 7.23, 10.388], [0.811, 6.887, 4.409], [4.581, 5.75, 0.454], [7.406, 1.819, 9.926], [6.003, 5.853, 3.123], [3.228, 6.32, 5.526], [1.448, 1.34, 10.838], [4.883, 3.561, 3.961], [2.255, 10.224, 1.958]], "Sn": [[2.674, 10.535, 3.959], [7.513, 8.618, 8.798], [2.013, 7.924, 5.818], [0.622, 9.092, 1.476], [9.195, 5.251, 8.463], [3.247, 0.931, 1.109], [10.01, 9.604, 4.425], [0.106, 2.886, 10.651], [6.321, 10.368, 3.125], [4.473, 7.041, 4.039], [1.547, 5.567, 9.786], [6.578, 2.486, 8.069], [6.525, 4.502, 4.746], [3.892, 7.501, 8.782], [5.211, 10.637, 9.701], [9.441, 3.605, 2.985], [5.971, 4.857, 10.027]]}}, "run_times": ["melt and quench on the learned potential PET-MAD-S 1.6 (96 atoms): 4,404 s on 16 vCPUs (AMD EPYC).", "r²SCAN response to a field in our DFT code, 4 runs (96 to 104 atoms): 24 to 35 s each on one H100."]}